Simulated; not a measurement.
{"formula": "BaH2SiP4O14", "space_group": "P-1", "property": "relaxed structure and formation energy", "method": {"name": "r²SCAN", "program": "dft", "known_error": "On oxides and halides in our tests, it missed measured formation enthalpies by 0.07 eV per atom and volumes by 1% on average. Its competing phases and elements may have used any of our builds. Put on one zero, their energies agreed within 0.13 meV per atom in nine of ten, but about one magnetic run in fifty ended in another state."}, "notes": ["A learned potential took the relaxation's first steps, and DFT finished it. No distortion of lower symmetry was looked for, except any that an order of spins or orbitals brings, so the crystal may be unstable against one.", "The hull is built from a list of measured and predicted phases of these elements, in the same method. Most of those were relaxed by a learned potential and then loosely by DFT, which in a few left the potential's cell as it was.", "A label such as P1 counts that element's sites, in the structure's order.", "Our list of phases has no other structure of this formula, so none was compared.", "The gap in r²SCAN is typically 20 to 30% too narrow, by our tests."], "values": {"formation_energy_eV_per_atom": -2.423, "energy_above_hull_meV_per_atom": 0, "cohesive_energy_eV_per_atom": 5.36, "band_gap_eV": 6.67, "gap_is_direct": true, "least_direct_gap_eV": 6.67, "density_g_per_cm3": 3.32, "volume_Å3_per_atom": 11.73, "magnetic_order": "none", "dimensions_of_bonding": 3, "is_polar": false, "nearest_neighbours_Å": {"H–O": 1.01, "P–O": 1.5, "Si–O": 1.75, "Ba–O": 2.69}, "neighbours": {"Ba": "10 O at 2.69 to 3.28 Å", "H": "1 O at 1.01 Å, facing 1 O at 1.57 Å (O–H···O 176°)", "Si": "6 O (2 at 1.75, 2 at 1.77 and 2 at 1.78 Å) [SiO₆ octahedron]", "P1 and P2": "4 O at 1.50 to 1.61 Å", "O1 and O6": "1 P at 1.51 to 1.52 Å and 1 Si at 1.75 to 1.77 Å (P–O–Si 139 to 142°)", "O2": "1 P at 1.50 Å and 1 Ba at 2.84 Å", "O3": "1 P at 1.53 Å, 1 Si at 1.78 Å (P–O–Si 136°) and 1 Ba at 3.13 Å", "O4": "2 P at 1.59 and 1.61 Å (127° apart)", "O5": "1 H at 1.01 Å, 1 P at 1.56 Å and 1 Ba at 3.28 Å", "O7": "1 P at 1.50 Å and 2 Ba at 2.69 and 2.83 Å"}, "shortest_distances_of_other_pairs_Å": {"Ba–P": 3.53}, "lowest_mixture_of_other_formulas": [{"formula": "SiP2O7", "space_group": "P2_1/c", "share_of_atoms": 0.455, "formation_energy_eV_per_atom": -2.508, "structure_is_from": "the Materials Project"}, {"formula": "Ba(H2PO4)2", "space_group": "Pccn", "share_of_atoms": 0.341, "formation_energy_eV_per_atom": -2.09, "structure_is_from": "the Materials Project"}, {"formula": "BaP2O6", "space_group": "P2_1/c", "share_of_atoms": 0.204, "formation_energy_eV_per_atom": -2.737, "structure_is_from": "the Materials Project"}], "energy_above_that_mixture_meV_per_atom": -11}, "measured": ["Measured at an unlisted temperature: a = 4.610 Å, b = 6.595 Å, c = 8.975 Å, α = 75.34°, β = 85.62° and γ = 75.76° (Königstein and Jansen, Chemische Berichte 127, 1213, 1994; COD 1536829). The relaxed volume is 0.8% larger. In the measured cell, the relaxed fractional coordinates put every atom within 0.07 Å of its measured place.", "Measured: volume 11.63 Å³/atom (diffraction)."], "structure": {"cell": {"a": 4.614, "b": 6.613, "c": 9.024, "alpha": 75.14, "beta": 85.55, "gamma": 75.82}, "sites": [["Ba", "1a", 0, 0, 0], ["H", "2i", 0.4582, 0.4583, 0.1693], ["Si", "1b", 0, 0, 0.5], ["P", "2i", 0.0954, 0.5614, 0.7376], ["P", "2i", 0.4138, 0.1687, 0.6651], ["O", "2i", 0.0736, 0.2285, 0.3642], ["O", "2i", 0.1137, 0.5613, 0.1658], ["O", "2i", 0.1491, 0.0743, 0.6483], ["O", "2i", 0.2884, 0.4258, 0.6267], ["O", "2i", 0.3206, 0.6118, 0.8349], ["O", "2i", 0.3542, 0.8524, 0.4616], ["O", "2i", 0.4871, 0.9093, 0.172]], "relaxed_in": "r²SCAN", "before_relaxation": {"source": "a measured one from the Crystallography Open Database", "space_group": "P-1", "cell": {"a": 4.61, "b": 6.595, "c": 8.975, "alpha": 75.34, "beta": 85.62, "gamma": 75.76}, "sites": [["Ba", "1a", 0, 0, 0], ["H", "2i", 0.467, 0.462, 0.164], ["Si", "1b", 0, 0, 0.5], ["P", "2i", 0.0963, 0.5628, 0.7386], ["P", "2i", 0.414, 0.1702, 0.6651], ["O", "2i", 0.0729, 0.2278, 0.363], ["O", "2i", 0.1115, 0.561, 0.1642], ["O", "2i", 0.15, 0.0764, 0.6474], ["O", "2i", 0.2893, 0.4263, 0.6274], ["O", "2i", 0.3199, 0.6126, 0.836], ["O", "2i", 0.3541, 0.8522, 0.4618], ["O", "2i", 0.4862, 0.9082, 0.1715]]}}, "notes_on_the_results": {"notes": ["Through its 10 O, Ba shares edges with 2 Ba and 2 P, and corners with 2 Si and 6 P. Through its 6 O, Si shares corners with 2 Ba and 6 P. Through its 4 O, P1 shares corners with 2 Ba, 1 Si and 1 P (P–O–P 127°). Through its 4 O, P2 shares an edge with 1 Ba, and corners with 1 Ba, 2 Si and 1 P (P–O–P 127°).", "The formation energy is relative to bcc Ba, H₂ molecules, diamond Si, black P (measured enthalpies usually start from red P or else from white P, which lies higher) and O₂ molecules.", "The relaxed crystal is itself among the listed phases, one from the Materials Project, and the Materials Project or the COD lists a sample in its space group.", "No moments survive from a start with parallel spins.", "The band gap is direct, at Γ."]}, "run_times": {"relaxation_and_ground_state": ["The learned potential PET-MAD, first guess at the structure, which DFT may not use (22 atoms): 11 s on 4 vCPUs (Intel Xeon).", "r²SCAN single point, 2 runs (22 atoms): 8 s (40 k-points, spin-polarised) and 15 s (160 k-points) on 16 vCPUs (AMD EPYC).", "r²SCAN relaxation (22 atoms, 40 k-points, 8 steps): 15 s on 16 vCPUs (AMD EPYC).", "r²SCAN single point with band energies (22 atoms, 40 k-points, bands at 152 k-points): 15 s on 16 vCPUs (AMD EPYC).", "r²SCAN single point with band energies (22 atoms, 40 k-points, bands at 7 k-points): 13 s on 4 vCPUs (AMD EPYC).", "Together these used 16 vCPU-minutes."]}}